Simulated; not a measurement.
{"formula": "UAl4", "space_group": "Imma", "property": "orbital make-up of the electronic states", "method": {"name": "r²SCAN, with Löwdin's projections of the states", "program": "our DFT code", "known_error": "In our tests on 61 crystals, our DFT code and VASP agreed within 0.05 eV on a centre and 1 point on a share nine times in ten, but another choice of orbitals often changes a share by 10 to 60% of itself, and typically moves a centre by 0.1 eV, or by 0.3 for an early metal's d and 0.7 for a metal's p."}, "notes": ["Our DFT code projects the states on free atoms' orbitals, made orthogonal by Löwdin's method, and our own script averages over energy, so counts and shares are approximate.", "A shell's centre is the mean energy of the middle 80% of its filled states, over all its element's atoms, and its marks are the means around their 10% and 90% points. Its count includes its share of the bonds, so a formally empty shell has one too.", "Energies are from the Fermi level, and states are counted down to −12 eV, or −17 for U 6d and Al 3p. A shell may have gaps between its marks, so its centre is a mean and needn't be a level. Weight in a distant band can pull a mark far out, and the centre too.", "In reality the 5f states of U are much changed by spin–orbit coupling and by correlation, which are left out, so their figures are only a rough guide.", "Densities of states are of both spins, and are converged to about 5%, except beside narrow peaks and in dips. Those at the Fermi level are averaged over about 0.1 eV, so beside a steep edge they take in its tail.", "The rest of the states lies in shells that aren't named, such as most elements' outer s, or in no orbital, as between the atoms. Most metals' empty p shells aren't projected on, so their neighbours' counts and shares take in part of that weight.", "The d shell of U is wide enough to take in part of the neighbours' states, so its weight in the filled states and at the Fermi level can be too high.", "The remaining notes are on the crystal's structure and ground state.", "A partly filled 5f shell has several states in r²SCAN, and a calculation can end in one that is up to 0.1 eV per atom above the lowest, with another gap and another ranking of the magnetic orders. In our tests, r²SCAN's volumes for metals with moments on uranium ran from 4% too small to 7% too large.", "DFT can miss strong correlation in the 5f bands of uranium, so the real states at the Fermi level may be quite different.", "r²SCAN can give a metal moments that are too large, or that the real one lacks, and can choose the wrong order."], "caution": "The crystal's structure or ground state is in some doubt; see the notes after the results.", "values": {"filled_shells": {"U 6d": {"electrons_per_atom": 3.3, "centre_eV": -2.71, "lower_mark_eV": -5.9, "upper_mark_eV": -0.7}, "U 5f": {"electrons_per_atom": 2.9, "centre_eV": -0.67, "lower_mark_eV": -1.7, "upper_mark_eV": -0.3}, "Al 3p": {"electrons_per_atom": 1.9, "centre_eV": -3.31, "lower_mark_eV": -7.4, "upper_mark_eV": -0.8}}, "states_at_the_fermi_level_per_eV_per_atom": 0.33, "mean_states_per_eV_per_atom_in_ranges_from_the_fermi_level": {"−1.5 to 0 eV": 0.73, "−0.3 to 0 eV": 0.47, "0 to 0.3 eV": 0.46, "0 to 1.5 eV": 0.87}, "shares_at_the_fermi_level_percent": {"U 5f": 36, "Al 3p": 33, "U 6d": 20, "the rest": 11}, "states_at_the_fermi_level_per_eV_per_atom_of_its_element": {"U 6d": 0.33, "U 5f": 0.61, "Al 3p": 0.14}}, "structure": {"cell": {"a": 4.418, "b": 6.219, "c": 13.837}, "sites": [["U", "4e", 0, 0.25, 0.3917], ["Al", "4a", 0, 0, 0], ["Al", "4e", 0, 0.25, 0.6155], ["Al", "8h", 0, 0.0288, 0.8012]], "relaxed_in": "r²SCAN", "starting_structure": "a calculated one from the Materials Project"}, "ground_state": {"method": "r²SCAN", "program": "our DFT code", "energy_above_hull_meV_per_atom": 0, "magnetic_order": "antiferromagnetic"}, "notes_on_the_results": {"notes": ["Within 1.5 eV of the Fermi level the density of states, per eV and atom and averaged over about 0.1 eV, is highest (1.30) at +1.35 eV. Within 1.5 eV of the Fermi level it is lowest (0.33) at the Fermi level.", "The remaining notes are on the crystal's structure and ground state.", "The ground state's moments on uranium are the spins alone, without the orbital moments that spin–orbit coupling brings. The real moments on uranium, and their order, may be quite different, and in many such metals they vanish."]}, "run_times": {"this_property": ["Our DFT code, r²SCAN single point with density of states (20 atoms, 180 k-points, 1,152-point k-mesh for the density of states, spin-polarised): 98 s on 16 vCPUs (AMD EPYC)."]}}